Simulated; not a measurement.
{"formula": "AgPu(PO4)2", "space_group": "P-1", "property": "magnetic ground state among collinear orders", "method": {"name": "r²SCAN+U (U = 1 eV on Pu)", "program": "dft", "known_error": "Our tests don't give its error for the magnetic order of a compound of Np or Pu, and it can choose the wrong order, or give one to a crystal that really has none."}, "notes": ["The moments are spins alone, and a site's is that within a sphere whose radius is about 0.4 of its atom's shortest bond.", "A label such as O1 counts that element's sites, in the structure's order.", "The values with spin–orbit coupling rest on a further run, with no atom moved and the spins started along c. All the others leave it out. A small change in an actinide's spin doesn't show that the coupling matters little.", "The moments on plutonium are the spins alone, without the orbital moment, which opposes the spin and is usually as large or larger. The real moments on plutonium, and their order, may be quite different, or they may vanish."], "caution": "Some of these results are doubtful; see the notes after them.", "values": {"magnetic_order": "antiferromagnetic", "kind_of_order_is_decided_in_this_method": true, "net_moment_μB_per_formula_unit": 0.0, "site_moments_μB": {"Ag": [0.5, -0.5], "Pu": [3.55, -3.55], "O1": [0.08, -0.08], "O3": [0.08, -0.08]}, "with_spin_orbit": {"sizes_of_spin_moments_μB": {"Ag": 0.49, "Pu": 3.4}}, "without_it_on_the_same_k_points": {"sizes_of_spin_moments_μB": {"Ag": 0.5, "Pu": 3.55}}, "list_of_orders": [{"order": "the ground state's order (spins opposed in all of the Ag–Pu pairs at 3.78 Å, all of the Ag–Ag pairs at 4.74 Å and all at 5.52 Å)", "energy_meV_per_magnetic_atom": -2.1}, {"order": "parallel spins", "energy_meV_per_magnetic_atom": 0}, {"order": "spins opposed in all of the Ag–Pu pairs at 3.78 Å, all of the Ag–Ag pairs at 4.74 Å and none at 5.52 Å", "energy_meV_per_magnetic_atom": 1.5}, {"order": "Ag opposed to Pu (spins opposed in all of the Ag–Pu pairs at 3.78 Å, none of the Ag–Ag pairs at 4.74 Å and none at 5.52 Å)", "energy_meV_per_magnetic_atom": 3.1}]}, "structure": {"cell": {"a": 4.736, "b": 5.524, "c": 7.555, "alpha": 78.86, "beta": 87.05, "gamma": 65.59}, "sites": [["Ag", "1a", 0, 0, 0], ["Pu", "1b", 0, 0, 0.5], ["P", "2i", 0.3606, 0.3116, 0.7372], ["O", "2i", 0.2287, 0.2527, 0.9185], ["O", "2i", 0.2652, 0.2108, 0.584], ["O", "2i", 0.2749, 0.84, 0.2539], ["O", "2i", 0.2766, 0.6172, 0.6822]], "relaxed_in": "r²SCAN+U (U = 1 eV on Pu)", "starting_structure": "a calculated one from the Alexandria database"}, "ground_state": {"method": "r²SCAN+U", "program": "dft", "energy_above_hull_meV_per_atom": 34}, "notes_on_the_results": {"notes": ["By their coarse meshes of k-points, the list's energies can be several meV off.", "The crystal's relaxation began in space group C2/m with 12 atoms in the primitive cell, and didn't keep that symmetry.", "Spins are opposed in all of the Pu–Pu pairs at 4.74 Å and in all at 5.52 Å. The spins form alternating (110) layers, 4.2 Å apart.", "This is the lowest state found from 28 collinear starts. The list's distances and energies, per Pu, are from rougher runs with fewer k-points, on one structure close to the final one. With the two compared states relaxed and with the full k-points, this state lies 1.6 meV per Pu below parallel spins. The list leaves out further states.", "The electrons with a U may settle in several states, and this is the lowest that a search found in this cell. The orbitals with a U have less symmetry than the starting structure, and the atoms were free to follow. An order of f orbitals can distort a crystal far more here than it really does.", "The crystal has moments on Ag, which has no U, and in our tests on such compounds the gap in r²SCAN+U was typically a third of HSE06's."]}}